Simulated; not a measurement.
{"formula": "Zr2CoPt", "space_group": "Amm2", "property": "relaxed structure and formation energy", "method": {"name": "r²SCAN", "program": "dft", "known_error": "On magnetic metals in our tests, it missed measured formation enthalpies by 0.08 eV per atom and volumes by 2% on average. Its competing phases and elements may have used any of our builds. Put on one zero, their energies agreed within 0.13 meV per atom in nine of ten, but about one magnetic run in fifty ended in another state."}, "notes": ["A learned potential took the relaxation's first steps, and DFT finished it. No distortion of lower symmetry was looked for, except any that an order of spins or orbitals brings, so the crystal may be unstable against one.", "The values with spin–orbit coupling rest on a further run, with no atom moved and the spins started along c. All the others leave it out.", "The hull is built from a list of measured and predicted phases of these elements, in the same method. Most of those were relaxed by a learned potential and then loosely by DFT, which in a few left the potential's cell as it was.", "In our tests the cohesive energies of 22 transition metals missed by 0.4 eV per atom on average, and a compound carries its elements' errors in proportion.", "The states at the Fermi level are averaged over about 0.1 eV.", "A label such as Zr1 counts that element's sites, in the structure's order.", "The formation energy is relative to ω-Zr (lower in r²SCAN than its usual form), ferromagnetic fcc Co (lower in r²SCAN than its usual form) and fcc Pt.", "Our list of phases has no other structure of this formula, so none was compared.", "r²SCAN puts the magnetic metals Cr, Fe and Co too low in energy beside many of their compounds, so one that has been made can seem unstable, most of all where that element is among its competing phases. In our tests, the formation energies of CoSb, Co₂P, Zr₂Co, HfCo₂, FeGe, FeSi and Cr₃Si lay about 0.1 to 0.2 eV per atom above measured ones, but those of Pt's alloys with Cr or Fe (CrPt₃, FePt, FePt₃ and Fe₃Pt) lay about as far below.", "r²SCAN can give a metal moments that are too large, or that the real one lacks, and can choose the wrong order."], "structure": {"cell": {"a": 4.236, "b": 3.349, "c": 10.084}, "sites": [["Zr", "2a", 0, 0, 0], ["Zr", "2b", 0.5, 0, 0.2855], ["Co", "2a", 0, 0, 0.7383], ["Pt", "2b", 0.5, 0, 0.5615]], "relaxed_in": "r²SCAN", "before_relaxation": {"source": "a calculated one from the Alexandria database", "space_group": "Amm2", "cell": {"a": 4.168, "b": 3.412, "c": 10.15}, "sites": [["Zr", "2a", 0, 0, 0], ["Zr", "2b", 0.5, 0, 0.2901], ["Co", "2a", 0, 0, 0.7446], ["Pt", "2b", 0.5, 0, 0.5668]]}}, "values": {"formation_energy_eV_per_atom": -0.69, "energy_above_hull_meV_per_atom": 72, "cohesive_energy_eV_per_atom": 6.14, "band_gap_eV": 0.0, "states_at_fermi_level_per_eV_per_atom": 0.68, "unenhanced_sommerfeld_coefficient_mJ_per_K2_per_mol_of_atoms": 1.59, "density_g_per_cm3": 10.13, "volume_Å3_per_atom": 17.89, "magnetic_order": "antiferromagnetic", "kind_of_order_is_decided_in_this_method": true, "net_moment_μB_per_formula_unit": 0.0, "formation_energy_with_spin_orbit_eV_per_atom": -0.69, "band_gap_with_spin_orbit_eV": 0.0, "states_at_fermi_level_with_spin_orbit_per_eV_per_atom": 0.7, "dimensions_of_bonding": 3, "is_polar": true, "nearest_neighbours_Å": {"Zr–Co": 2.64, "Co–Pt": 2.77}, "neighbours": {"Zr1": "3 Co (1 at 2.64 and 2 at 2.93 Å), 4 Pt at 2.77 Å and 6 Zr (2 at 3.35 and 4 at 3.46 Å)", "Zr2": "4 Co at 2.74 Å, 3 Pt (1 at 2.78 and 2 at 2.81 Å) and 6 Zr (2 at 3.35 and 4 at 3.46 Å)", "Co": "7 Zr (1 at 2.64, 4 at 2.74 and 2 at 2.93 Å) and 2 Pt at 2.77 Å", "Pt": "2 Co at 2.77 Å and 7 Zr (4 at 2.77, 1 at 2.78 and 2 at 2.81 Å)"}, "shortest_distances_of_other_pairs_Å": {"Co–Co": 3.35, "Pt–Pt": 3.35}, "lowest_mixture_of_other_formulas": [{"formula": "ZrCo", "space_group": "Pm-3m", "share_of_atoms": 0.5, "formation_energy_eV_per_atom": -0.318, "structure_is_from": "the Materials Project"}, {"formula": "ZrPt", "space_group": "Cmcm", "share_of_atoms": 0.5, "formation_energy_eV_per_atom": -1.207, "structure_is_from": "the Materials Project"}], "energy_above_that_mixture_meV_per_atom": 72}, "notes_on_the_results": {"notes": ["The relaxed crystal is itself among the listed phases, one built by analogy with a form of Zr₂CoNi."]}, "run_times": {"relaxation_and_ground_state": ["The learned potential PET-OMat, first guess at the structure, which DFT may not use (4 atoms): 8 s on 4 vCPUs (Intel Xeon).", "r²SCAN single point, 7 runs: from 9 s (4 atoms, 144 k-points, spin-polarised) to 31 s (8 atoms, 288 k-points, spin-polarised, light settings) on 4 vCPUs (AMD EPYC), summing to 2.2 min.", "r²SCAN single point, 8 runs (spin-polarised): from 8 s (8 atoms, 288 k-points, light settings) to 90 s (16 atoms, 768 k-points) on 16 vCPUs, summing to 4.4 min.", "r²SCAN relaxation, 4 runs (spin-polarised): from 14 s (4 atoms, 540 k-points, 7 steps) to 2.3 min (16 atoms, 768 k-points, 5 steps) on 16 vCPUs, summing to 3.9 min.", "r²SCAN single point with band energies (16 atoms, 768 k-points, bands at 146 k-points, spin-polarised): 2.2 min on 16 vCPUs (AMD EPYC).", "r²SCAN single point with density of states (16 atoms, 81 k-points, 648-point k-mesh for the density of states, spin-polarised): 42 s on 16 vCPUs (Intel Xeon).", "r²SCAN+SOC single point with density of states (16 atoms, 81 k-points, 648-point k-mesh for the density of states): 2.2 min on 16 vCPUs (AMD EPYC).", "Together these used 3.7 vCPU-hours."]}}